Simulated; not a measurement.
{"film": "CoSi", "face": "CoSi(100)", "precursor": "CoCp(CO)2", "co_reactants": ["SiHCl3", "H2"], "abbreviations": {"CpH": "cyclopentadiene, C5H6", "Cp": "cyclopentadienyl, C5H5"}, "about": "A calculated cycle of thermal atomic layer deposition (ALD), in growth on one face of the film itself, so it says nothing of nucleation on another material. Its values are calculated, and use a measurement only where they say so. The precursor and the process may never have been tried, and volatility wasn't calculated. * marks an adsorbed species, (g) a gas and (s) a solid. Formulas show which atoms are joined, and no multiple bonds.", "caveat": "In rev-vdW-DF2's tests of this slab with Cl, CO and an adatom, a finer k-mesh than the energies' moved an energy of adsorption by up to 0.008 eV (0.5%), a wider cell (where the site was the same) by 0.005 eV (0.3%), and more held layers by 0.01 eV (0.7%), where the percentages are of those energies' mean size. The clean slab has no moment in rev-vdW-DF2, but r²SCAN+rVV10 has a magnetic state that is 20 meV an atom lower, which isn't used.", "series": ["Thermal ALD on CoSi(100) with SiHCl3 and then H2, in which the metal's precursor changes", "Thermal ALD on CoSi(100) from CoCp(CO)2, in which the co-reactant changes", "Thermal ALD from CoCp(CO)2 and SiHCl3 and then H2, in which the film or its face changes"], "conditions": "CoCp(CO)2 at 10 Pa for 2 s, then SiHCl3 at 100 Pa for 10 s, then H2 at 100 Pa for 10 s, each followed by 5 s in vacuum.", "method": {"slab": "The slab was cut from the crystal at rev-vdW-DF2's lattice (a = 4.419 Å), and is 7.5 Å thick, with its lowest 50% of atoms held and Co and Si outermost. In rev-vdW-DF2 it had the lowest surface energy, by only 1 to 3%, of 29 endings of 6 low-index faces that aren't polar, each in its smallest cell, at chemical potentials midway between those of the film's equilibria with its two neighbouring solids.", "dft": "Plane-wave PAW DFT in our DFT code. Each adsorbed fragment and each step was calculated alone on a slab about 11 to 14 Å wide. Learned potentials proposed poses and paths, and rev-vdW-DF2 gave the structures and the adsorbates' harmonic vibrations. r²SCAN+rVV10, optB88-vdW and RPBE are single points on those. optB88-vdW is close kin to rev-vdW-DF2, so their agreement shows little. RPBE has no dispersion, and can leave a molecule unbound on those structures, which acts as a false barrier to its landing, so its kinetics means little for bulky precursors. r²SCAN+rVV10 would make this slab a magnet, so for states with a moment it ran without spin, and rev-vdW-DF2's change with spin was added. ", "network": "The steps were listed by rule: the loss of each ligand, the scissions of small fragments, chosen transfers of H and of ligands, and the ways to volatile products. A step outside that list may be faster. A metal complex or silane that any of our cycles doses is taken only in the pose in which it lands, even where a step makes it on the face. Some have a form that is lower by 0.2 to about 2 eV, so such a step can be far too slow. A larger ligand breaks down only by the one or two routes that a rough search with the learned potential PET-MAD found easiest, and takes H in one order. That choice matters: for one Ru precursor, adding other cycles' carbon fragments cut the growth 7 to 600 times, and the precursor's own deposition thousands of times.", "rates": "Harmonic transition-state theory, on the adsorbates' own modes less a saddle's lowest, with those under 50 cm⁻¹ raised to that, and ideal gases with their full entropy. There's no tunnelling, and equivalent paths count once. Diffusion and a molecule's landing in its adsorbed state are assumed to have no barrier. An atom joins or leaves a solid, with no barrier, as a bare adatom. On a flat face a lone one usually lies well above the solid, so the last ligand may leave more easily at a real step or island. A metal atom can also do so with one of the face's O, as at a kink, and in a further run with one halogen. Either can give etching, which may or may not be real. Where DFT's layers of a compound film's own elements, or of Al or Zn, gather into islands, atoms also pass straight between those and the solids, which can speed etching as well as growth, though a step's values are a lone adatom's. Other atoms first have to leave theirs.", "simulation": "Our own mean-field rate equations, with 15 sites a nm² and nothing fitted to measurements, ran from the clean face for up to 100 cycles. Residues can go on building up for thousands, so even a growth that isn't marked as still changing may later fall, or stop. By-products never return, one with a metal, Si or B but no C or H leaves no faster than its vapour pressure in that functional allows (where it isn't also a reactant, and the calculated solids and 100 Pa of O2 can make it up; RPBE's is often many powers of ten above the others', and can give false etching), and the face keeps its structure. In a cycle, residues stay on top and block the face, and a solid that their chemical potentials favour is only noted. The precursor was also run by itself, on the steps that all its cycles on this face share, and once more with its metal's carbides, nitrides, oxides and phosphides free to grow and one atomic layer of the film within reach. Any carbon of its own can also become graphite, with no barrier, in a third such run, and in no other. In those three its own O, and its N except on a nitride, are crowded as its other fragments are. No other solid has a surface of its own, so the model can miss the growth of an oxide that ends a real window. The cycles ended sooner only where they repeated exactly, or were very slow to integrate. Any others are marked as still changing if their deposit varied by over 5% plus 0.005 atoms a nm² in the last 30, unless they swing. A swing's mean can depend on the time steps. The metal and each calculated compound of the film's two elements can grow, with no barrier to nucleation or to mixing, though a bare metal atom reaches a compound only through its pure solid, and one atomic layer of the earlier film can react in each cycle, or in the whole of a reactant's run by itself. Many windows rest on that depth. Si or B that nothing takes up stays adsorbed, so its dose limits itself by assumption. Bare foreign adatoms that are under 1e-20 a site name no solid, unless the face also holds islands of them, or bare carbon chains.", "crowding": "A fragment's binding weakens as in DFT's layers of it, or of one with the same two or more atoms other than H, and steeply beyond the densest, which a small cell can make too sharp for a large ligand. Any other, and NH3, is raised by the layer's spreading pressure times its van der Waals footprint, and if it's volatile by at most its binding. Any attraction in DFT's layers is left out, unless single atoms gather into islands. A gas with a calculated vapour pressure counts as volatile above 1e-4 Pa, a sharp switch that can itself start or stop the growth. Only this cycle's own layers lend their curves, so another cycle on this face may crowd the same fragment differently. A molecule that may lie on top of the layer takes almost no room, so one that evaporates slowly can pile up past a layer. A metal complex's saddle is raised as its reactants are, and any other by the mean of its two sides. There are no hydrogen bonds between unlike species, so NH3 and H2O are hindered too much. In 5678 of our rev-vdW-DF2 calculations of a fragment or a saddle in a layer of another, made after this rule was chosen, the mean rise was 0.52 eV, and 0.80 eV by this rule, whose mean error was 0.50 eV (77% of the rises' mean size). 40% of those layers were of O, CO, Cl or F, and 75% on pure metals. A full layer can jam, since a step's products need their whole size in it, which can give a false lack of growth. Growth can be very sensitive to those sizes: making one residue 7% smaller cut one cycle's a hundredfold, and giving fragments that differ only in H their own sizes, in place of one, moved some onsets by over 200 K, in several functionals alike. The model also assumes that H crowds only H, that bare metal atoms crowd only each other, that a co-reactant's own O, N, halogen, Si, B, Al or Zn species crowd only each other (but for O beside a halide or oxide precursor), and that all the rest crowd each other. In DFT's layers those groups do crowd each other. The assumption stands in for a real layer's defects and for reactions on top of it, so the groups' amounts can add up to more than a real face holds. One further run has a single group. Where a layer was calculated in two cells, and its lone fragment binds more strongly in the wider one than in the narrower, that gain is left out, as is any smaller repulsion."}, "checks_against_measurements": ["This model missed our pass mark against published processes (70% of each outcome right, and temperatures within 50 K, better than guessing their median and 75% in order). So did an earlier version, whose cases guided its changes. It ran at its own doses, on flat faces, and is fitted to no case, but wasn't built blind to any. Growth counted, self-limited or not, at any temperature that the paper tried, unless one foreign solid stayed favoured. The figures are rev-vdW-DF2's. Its new cases are too few for a pass. Of 6 processes that grew the metal, it grew it in 3, but all of those are just old cases with one more dose. In 6 that grew an oxide or a nitride, it grew no metal, but nothing else either. For 7 precursors, its temperatures of decomposition were a mean 219 K from the published ones (42% of the absolute temperature; +162 K with its sign), or 120 K (23%; +40 K) if their carbon can become graphite, against 85 K for guessing their median. Many of the published ones are only upper bounds, and one is disputed. On the old cases, which are no test of the changes, it grew the metal in 19 of the 24 that did (RPBE in 4, and rev-vdW-DF2 in 2 if every adsorbate crowds every other), and wrongly in 3 of the 11 that didn't. It was off by 78 K (16%; +58 K) in 18 lowest reported temperatures of growth, against 47 K for guessing, and by 267 K (50%; +255 K) in 8 of decomposition, or 126 K (24%; +37 K) with graphite, against 86 K. Temperatures outside 50 to 650 °C count as those ends, and without graphite 9 of the 15 precursors didn't decompose below 650 °C. Most of the processes that grew the metal burn the ligands of Ru, Rh or Ir, and none confirms the model's growth from a chloride, or of a silicide or an aluminide.", "Against the tabulated enthalpies of 26 whole reactions of 12 precursors (halides, carbonyls and RuO₄), for each molecule of precursor, the mean absolute error was 1.57 eV (47% of the mean size) in rev-vdW-DF2, 1.59 (47%) in r²SCAN+rVV10, 1.94 (57%) in optB88-vdW and 1.76 (52%) in RPBE. Every one was too far uphill in every method, so the methods' spread doesn't show this error. VASP repeated three of them in all but RPBE, and was a further 0.05 to 0.36 eV uphill (2% to 13% of the error). In rev-vdW-DF2, 93 differences between them of over 0.3 eV (5.1 on average) were 15% off, and 95% had the right sign. So rev-vdW-DF2 missed our pass mark (0.5 eV and 15%). For 3 that burn two precursors' ligands, the mean absolute error was 5.53 eV (8.9% of the mean size) in rev-vdW-DF2, 4.46 (7.1%) in r²SCAN+rVV10, 5.67 (9.1%) in optB88-vdW and 4.88 (7.8%) in RPBE. So rev-vdW-DF2 missed our pass mark (the same).", "Against 15 barriers of small molecules on Ru, Rh, Ir and NiAl, derived from measurements (three are those of functionals that match molecular beams, one of them RPBE), the mean absolute error was 0.41 eV (46% of the mean size) in rev-vdW-DF2, 0.50 (55%) in r²SCAN+rVV10, 0.35 (39%) in optB88-vdW and 0.16 (18%) in RPBE. On average rev-vdW-DF2 put the 7 from the gas 0.56 eV (77%) too low, the 5 splittings on the surface 0.29 eV (31%) too low and the 3 recombinations 0.28 eV (22%) too high. In rev-vdW-DF2, 29 differences between them of over 0.2 eV (0.87 on average) were 58% off, and 86% had the right sign. So rev-vdW-DF2 missed our pass mark (0.2 eV and 25%, with differences under 50% off and 85% right in sign). RPBE met it. Trends between faces are barely tested. No measured case had a halogen, a precursor or a large ligand, or was on Mo or a silicide.", "Against 9 binding energies of H, O and small molecules on Ru, Rh and Ir, derived from measurements, the mean absolute error was 0.33 eV (29% of the mean size) in rev-vdW-DF2, 0.49 (43%) in r²SCAN+rVV10, 0.33 (29%) in optB88-vdW and 0.29 (25%) in RPBE. In rev-vdW-DF2, all of them were too strong. RPBE's error is mostly that of NH₃ and two alkanes, which it binds too weakly or not at all. In rev-vdW-DF2, 7 differences between them of over 0.2 eV (0.61 on average) were 25% off, and 100% had the right sign. So rev-vdW-DF2 missed our pass mark (0.2 eV and 25%, with differences under 50% off and 85% right in sign). Trends between faces are barely tested. No measured case had a halogen, a precursor or a large ligand, or was on Mo or a compound."], "this_network": {"fragments": 93, "steps": {"with a saddle": 124, "with no saddle on their lowest proposed path": 5, "with an estimated top": 3, "dropped, since a fragment of theirs falls apart by itself": 1}, "layers": 18}, "how_steps_are_given": "Each functional's list is the reaction energy and the barrier (electronic, in eV), and log10 of the rate constant per second at 200, 300 and 400 °C. All are for the bare face, and count from reactants that lie apart, so crowding changes them. A rate is the constant times each reactant's coverage, and a landing's is for one site at its dose's pressure. The bonds and the prefactor are rev-vdW-DF2's, and the prefactor goes with the electronic barrier at 300 °C. The lists of fastest steps rank only scissions, chosen transfers and desorption, and not additions or most other reverse steps, which may be faster.", "cycle": {"simulation": "rev-vdW-DF2's at 375 °C", "outcome": "self-limited growth", "its last cycle's balance for each Co atom, to two figures, without traces but with side reactions, which an endless supply of gas can make huge": "CoCp(CO)2(g) + 820 SiHCl3(g) → CoSi(s) + 220 SiCl4(g) + 0.58 CpH(g) + 600 SiCl2(g) + 0.17 C2H4(g) + 0.65 C2H2(g) + 2 CO(g) + 210 H2(g) + 0.48 CH4(g) + 390 HCl(g)", "route": "One closed route along that cycle's net flows, for one unit of CoSi. Others run beside it, so its net reaction needn't be the balance.", "net": {"reaction": "CoCp(CO)2(g) + 2 SiHCl3(g) + 1/2 H2(g) → CoSi(s) + SiCl4(g) + CpH(g) + 2 CO(g) + 2 HCl(g)", "electronic energy, and free energy at 200, 300 and 400 °C with each gas at 1 bar, in eV": {"rev-vdW-DF2": [2.04, 0.37, 0.04, -0.28], "r²SCAN+rVV10": [2.23, 0.57, 0.24, -0.08], "optB88-vdW": [2.26, 0.59, 0.26, -0.06], "RPBE": [1.91, 0.25, -0.08, -0.41]}, "agreement": "The functionals disagree on the sign at 300 °C, where they differ by up to 0.34 eV, or 219% of its mean size.", "by_other_methods": {"about": "Enthalpy at 298 K, partly from measurement. The gases and the solid's free atoms are in each method, in Gaussians, with rev-vdW-DF2's vibrations. The atoms condense by their elements' measured enthalpies of sublimation (CRC Handbook, 2000), and a compound forms from its elements in rev-vdW-DF2. It has no spin–orbit coupling, whose lowering of a heavy atom would put deposition further downhill. No rate or simulation uses it. Against the tabulated enthalpies of 12 reductions of gaseous halides and oxides by H₂, the mean absolute error was 0.46 eV (20% of the mean size) in ωB97M-V, 0.55 (23%) in ωB97M(2) and 0.35 (15%) in CCSD(T). So ωB97M-V missed our pass mark (0.5 eV and 15%). On the 26 reactions by which the slabs' methods were checked, the mean absolute error was 0.72 eV (21% of the mean size) in ωB97M-V, 0.85 (25%) in ωB97M(2) and 0.32 (9.4%) in CCSD(T). On the 3 that burn ligands, the mean absolute error was 1.68 eV (2.7% of the mean size) in ωB97M-V, 1.68 (2.7%) in ωB97M(2) and 0.32 (2.1%) in CCSD(T) (on the 1 that gave a value). No scored case had Rh or Ir. The double hybrid ωB97M(2) can break down on Ni and Co complexes: it gives 4.0 eV for Ni(CO)4 → Ni + 4 CO, over twice CCSD(T)'s 1.9. No scored case had Co.", "enthalpy_at_25_°C_eV": {"ωB97M-V": 0.2, "ωB97M(2)": 3.22}}}, "doses": [{"dose": "CoCp(CO)2", "sum": "CoSi(s) + CoCp(CO)2(g) → Co2Si(s) + cyclo[CCCHCHCH]* + 2 CO(g) + H2(g)", "steps": [{"step": "CoCp(CO)2(g) → CoCp(CO)2*", "rev-vdW-DF2": [-2.22, 0.0, 3.8, 3.7, 3.7], "r²SCAN+rVV10": [-2.5, 0.0, 3.8, 3.7, 3.7], "optB88-vdW": [-2.27, 0.0, 3.8, 3.7, 3.7], "RPBE": [-0.79, 0.0, 3.8, 3.7, 3.7]}, {"step": "CoCp(CO)2* → CoCp(CO)* + CO*", "rev-vdW-DF2": [-1.27, 0.24, 10.6, 10.9, 11.2], "r²SCAN+rVV10": [-1.41, 0.32, 9.7, 10.2, 10.6], "optB88-vdW": [-1.16, 0.36, 9.3, 9.9, 10.3], "RPBE": [-1.19, 0.53, 7.5, 8.4, 9.0], "bonds_at_the_saddle": "Co–C 2.40 Å", "log10_prefactor": 13.1}, {"step": "CoCp(CO)* → Co(Cp)* + CO*", "rev-vdW-DF2": [-0.64, 0.2, 10.7, 11.0, 11.3], "r²SCAN+rVV10": [-0.68, 0.31, 9.5, 10.0, 10.4], "optB88-vdW": [-0.66, 0.2, 10.6, 11.0, 11.3], "RPBE": [-0.76, 0.36, 8.9, 9.6, 10.1], "bonds_at_the_saddle": "Co–C 2.27 Å", "log10_prefactor": 12.8}, {"step": "Co(Cp)* → Co(cyclo[CCHCHCHCH])* + H*", "rev-vdW-DF2": [0.63, 0.87, 4.4, 5.8, 6.8], "r²SCAN+rVV10": [0.63, 0.87, 4.5, 5.9, 6.9], "optB88-vdW": [0.96, 3.6, 5.1, 6.2], "RPBE": [0.76, 1.04, 2.7, 4.4, 5.6], "bonds_at_the_saddle": "C–H 1.75 Å", "log10_prefactor": 13.5}, {"step": "Co(cyclo[CCHCHCHCH])* → Co* + cyclo[CCHCHCHCH]*", "note": "Its lowest proposed path had no saddle. Any further barrier is the height of a pose on that path over the lowest one.", "rev-vdW-DF2": [1.32, 2.02, -6.6, -2.8, -0.1], "r²SCAN+rVV10": [1.53, 2.31, -9.6, -5.3, -2.3], "optB88-vdW": [1.29, 1.92, -5.5, -1.9, 0.6], "RPBE": [1.28, 1.76, -3.8, -0.5, 1.9], "log10_prefactor": 15.0}, {"step": "cyclo[CCHCHCHCH]* → cyclo[CCCHCHCH]* + H*", "rev-vdW-DF2": [0.58, 0.73, 7.0, 8.0, 8.8], "r²SCAN+rVV10": [0.56, 0.69, 7.5, 8.4, 9.1], "optB88-vdW": [0.7, 0.89, 5.3, 6.6, 7.6], "RPBE": [0.79, 1.02, 3.9, 5.5, 6.6], "bonds_at_the_saddle": "C–H 1.80 Å", "log10_prefactor": 14.5}, {"step": "CO* → CO(g)", "times": "2", "rev-vdW-DF2": [2.08, 2.08, -5.6, -1.9, 0.6], "r²SCAN+rVV10": [2.26, 2.26, -7.5, -3.5, -0.7], "optB88-vdW": [2.04, 2.04, -5.2, -1.6, 0.9], "RPBE": [1.72, 1.72, -1.7, 1.3, 3.4], "log10_prefactor": 16.4}, {"step": "2 H* → H2*", "rev-vdW-DF2": [-0.21, 0.22, 11.6, 12.0, 12.3], "r²SCAN+rVV10": [-0.26, 0.16, 12.2, 12.5, 12.7], "optB88-vdW": [-0.2, 0.26, 11.1, 11.6, 11.9], "RPBE": [-0.21, 0.26, 11.1, 11.6, 11.9], "bonds_at_the_saddle": "H–H 1.97 Å", "log10_prefactor": 13.9}, {"step": "H2* → H2(g)", "rev-vdW-DF2": [0.66, 0.66, 8.5, 9.6, 10.3], "r²SCAN+rVV10": [0.83, 0.83, 6.6, 8.0, 9.0], "optB88-vdW": [0.59, 0.59, 9.2, 10.2, 10.8], "RPBE": [0.44, 0.44, 10.8, 11.5, 11.9], "log10_prefactor": 15.3}, {"step": "Co* → Co(s)", "note": "r²SCAN+rVV10's energy is left out, since the adatom's borrowed change with spin wouldn't cancel against the solid's own. That functional's simulation still uses it.", "reaction_energy_eV": {"rev-vdW-DF2": -1.12, "optB88-vdW": -1.08, "RPBE": -0.96}}, {"step": "2 CoSi(s) → Co2Si(s) + Si*", "reaction_energy_eV": {"rev-vdW-DF2": 0.94, "r²SCAN+rVV10": 0.9, "optB88-vdW": 0.84, "RPBE": 0.96}}, {"step": "Co(s) + Si* → CoSi(s)", "reaction_energy_eV": {"rev-vdW-DF2": -1.09, "r²SCAN+rVV10": -0.94, "optB88-vdW": -1.0, "RPBE": -1.05}}]}, {"dose": "SiHCl3", "sum": "Co2Si(s) + 2 SiHCl3(g) → 2 CoSi(s) + SiCl4(g) + 2 HCl(g)", "steps": [{"step": "SiHCl3(g) → SiHCl3*", "times": "2", "rev-vdW-DF2": [0.0, 4.8, 4.8, 4.8], "r²SCAN+rVV10": [-1.27, 0.0, 4.8, 4.8, 4.8], "optB88-vdW": [-1.19, 0.0, 4.8, 4.8, 4.8], "RPBE": [0.01, 0.01, 0.4, 0.7, 0.9]}, {"step": "SiHCl3* → SiCl3* + H*", "times": "2", "note": "In DFT further bonds parted beyond its top.", "rev-vdW-DF2": [0.01, 13.0, 13.0, 13.0], "r²SCAN+rVV10": [-0.49, 0.0, 13.0, 13.1, 13.1], "optB88-vdW": [-0.45, 0.15, 11.6, 11.9, 12.0], "RPBE": [-0.65, 0.04, 12.9, 12.9, 12.9], "bonds_at_the_saddle": "Si–H 2.49 Å", "log10_prefactor": 13.2}, {"step": "SiCl3* → SiCl2* + Cl*", "rev-vdW-DF2": [0.05, 11.6, 11.9, 12.0], "r²SCAN+rVV10": [-0.08, 0.09, 11.9, 12.1, 12.2], "optB88-vdW": [0.19, 0.19, 11.1, 11.5, 11.9], "RPBE": [0.22, 0.22, 10.8, 11.3, 11.6], "bonds_at_the_saddle": "Cl–Si 2.69 Å", "log10_prefactor": 12.9}, {"step": "SiCl2* → SiCl* + Cl*", "rev-vdW-DF2": [-0.06, 0.23, 10.1, 10.5, 10.8], "r²SCAN+rVV10": [0.01, 0.23, 10.1, 10.5, 10.8], "optB88-vdW": [-0.06, 0.22, 10.2, 10.6, 10.9], "RPBE": [-0.01, 0.19, 10.5, 10.8, 11.1], "bonds_at_the_saddle": "Cl–Si 3.58 Å", "log10_prefactor": 12.5}, {"step": "SiCl* → Cl* + Si*", "rev-vdW-DF2": [0.03, 0.09, 11.6, 11.8, 11.9], "r²SCAN+rVV10": [-0.03, 0.1, 11.5, 11.7, 11.8], "optB88-vdW": [0.04, 0.09, 11.7, 11.8, 11.9], "RPBE": [-0.03, 0.09, 11.7, 11.8, 11.9], "bonds_at_the_saddle": "Si–Cl 3.07 Å", "log10_prefactor": 12.6}, {"step": "SiCl3* + Cl* → SiCl4*", "rev-vdW-DF2": [1.24, 1.76, -6.1, -2.8, -0.5], "r²SCAN+rVV10": [1.22, 1.86, -7.1, -3.7], "optB88-vdW": [1.18, 1.75, -5.9, -2.7, -0.4], "RPBE": [0.98, 1.8, -6.5, -3.2, -0.8], "bonds_at_the_saddle": "Si–Cl 2.10 Å", "log10_prefactor": 12.7}, {"step": "SiCl4* → SiCl4(g)", "rev-vdW-DF2": [0.63, 0.63, 9.9, 10.9, 11.5], "r²SCAN+rVV10": [0.74, 0.74, 8.7, 9.9, 10.7], "optB88-vdW": [0.71, 0.71, 9.0, 10.2, 10.9], "RPBE": [-0.26, 0.0, 13.0, 13.1, 13.1], "log10_prefactor": 16.4}, {"step": "Co2Si(s) + Si* → 2 CoSi(s)", "reaction_energy_eV": {"rev-vdW-DF2": -0.94, "r²SCAN+rVV10": -0.9, "optB88-vdW": -0.84, "RPBE": -0.96}}, {"step": "Cl* + H* → HCl*", "times": "2", "rev-vdW-DF2": [0.93, 1.02, 3.5, 5.3, 6.6], "r²SCAN+rVV10": [0.99, 1.09, 2.8, 4.8, 6.1], "optB88-vdW": [0.93, 1.06, 3.1, 5.0, 6.3], "RPBE": [0.89, 1.0, 3.7, 5.5, 6.8], "bonds_at_the_saddle": "Cl–H 1.53 Å", "log10_prefactor": 14.3}, {"step": "HCl* → HCl(g)", "times": "2", "rev-vdW-DF2": [0.47, 0.47, 10.0, 10.7, 11.2], "r²SCAN+rVV10": [0.57, 0.57, 8.9, 9.8, 10.4], "optB88-vdW": [0.47, 0.47, 10.0, 10.7, 11.2], "RPBE": [0.04, 0.04, 13.0, 13.1, 13.1], "log10_prefactor": 14.8}]}, {"dose": "H2", "sum": "cyclo[CCCHCHCH]* + 3/2 H2(g) → CpH(g)", "steps": [{"step": "H2(g) → H2*", "times": "3/2", "rev-vdW-DF2": [-0.66, 0.0, 5.8, 5.7, 5.7], "r²SCAN+rVV10": [-0.83, 0.0, 5.8, 5.7, 5.7], "optB88-vdW": [-0.59, 0.0, 5.8, 5.7, 5.7], "RPBE": [-0.44, 0.0, 5.8, 5.7, 5.7]}, {"step": "H2* → 2 H*", "times": "3/2", "rev-vdW-DF2": [0.21, 0.43, 9.6, 10.2, 10.7], "r²SCAN+rVV10": [0.26, 0.42, 9.6, 10.3, 10.7], "optB88-vdW": [0.2, 9.2, 9.9, 10.4], "RPBE": [0.21, 0.47, 9.1, 9.8, 10.4], "bonds_at_the_saddle": "H–H 1.97 Å", "log10_prefactor": 14.0}, {"step": "cyclo[CCCHCHCH]* + H* → cyclo[CCHCHCHCH]*", "rev-vdW-DF2": [-0.58, 0.15, 11.4, 11.7, 11.9], "r²SCAN+rVV10": [-0.56, 0.13, 11.6, 11.9, 12.1], "optB88-vdW": [-0.7, 0.19, 11.0, 11.4, 11.7], "RPBE": [-0.79, 0.23, 10.6, 11.0, 11.3], "bonds_at_the_saddle": "C–H 1.80 Å", "log10_prefactor": 13.1}, {"step": "cyclo[CCHCHCHCH]* + H* → (Cp)*", "rev-vdW-DF2": [-0.32, 0.8, 5.6, 7.0, 8.0], "r²SCAN+rVV10": [-0.24, 0.79, 5.6, 7.0, 8.0], "optB88-vdW": [-0.4, 0.93, 4.2, 5.8, 7.0], "RPBE": [-0.44, 1.02, 3.2, 5.0, 6.3], "bonds_at_the_saddle": "C–H 1.81 Å", "log10_prefactor": 14.0}, {"step": "(Cp)* + H* → CpH*", "rev-vdW-DF2": [-0.14, 0.53, 7.3, 8.3, 9.0], "r²SCAN+rVV10": [-0.14, 0.51, 7.5, 8.5, 9.2], "optB88-vdW": [-0.1, 0.58, 6.8, 7.9, 8.7], "RPBE": [-0.08, 0.54, 7.3, 8.3, 9.0], "bonds_at_the_saddle": "C–H 1.67 Å", "log10_prefactor": 13.0}, {"step": "CpH* → CpH(g)", "rev-vdW-DF2": [1.57, 1.57, 2.5, 5.3, 7.2], "r²SCAN+rVV10": [1.76, 1.76, 0.5, 3.6, 5.7], "optB88-vdW": [1.49, 1.49, 3.4, 6.0, 7.8], "RPBE": [0.34, 0.34, 13.0, 13.1, 13.1], "log10_prefactor": 19.1}]}]}, "competing_reactions": {"fastest_steps_of_each_reactant_and_ligand": {"CoCp(CO)2*": [{"step": "CoCp(CO)2* → Co(cyclo[CCHCHCHCH])(CO)2* + H*", "rev-vdW-DF2": [-0.24, 12.7, 12.7, 12.7], "r²SCAN+rVV10": [-0.3, 0.07, 13.0, 13.1, 13.0], "optB88-vdW": [-0.17, 0.24, 11.4, 11.6, 11.8], "RPBE": [-0.13, 0.34, 10.4, 10.8, 11.1], "bonds_at_the_saddle": "C–H 1.51 Å", "log10_prefactor": 13.7}, {"step": "CoCp(CO)2* → CoCp(CO)* + CO*", "values": "as above"}, {"step": "CoCp(CO)2* → Co(CO)2* + (Cp)*", "note": "Its lowest proposed path only rose, with no saddle, so the barrier is a lower bound for that path.", "rev-vdW-DF2": [-0.47, 0.7, 6.1, 7.2, 8.1], "r²SCAN+rVV10": [-0.35, 0.83, 4.7, 6.1, 7.1], "optB88-vdW": [-0.43, 0.66, 6.5, 7.5, 8.3], "RPBE": [-0.38, 0.86, 4.4, 5.9, 6.9], "log10_prefactor": 13.4}, {"step": "CoCp(CO)2* → CoCp(CO)2(g)", "rev-vdW-DF2": [2.22, 2.22, -4.8, -0.8, 2.0], "r²SCAN+rVV10": [2.5, 2.5, -7.7, -3.2, -0.1], "optB88-vdW": [2.27, 2.27, -5.3, 1.6], "RPBE": [0.79, 0.79, 10.5, 11.8, 12.7], "log10_prefactor": 18.7}], "SiHCl3*": [{"step": "SiHCl3* → SiCl3* + H*", "values": "as above"}, {"step": "SiHCl3* → SiHCl2* + Cl*", "rev-vdW-DF2": [11.7, 11.9, 12.0], "r²SCAN+rVV10": [-0.89, 0.0, 13.0, 13.0, 12.9], "optB88-vdW": [-0.51, 0.22, 10.7, 11.0, 11.3], "RPBE": [-0.68, 0.11, 11.8, 12.0, 12.1], "bonds_at_the_saddle": "Si–Cl 2.95 Å", "log10_prefactor": 12.9}, {"step": "SiHCl3* → SiHCl3(g)", "rev-vdW-DF2": [4.6, 6.6, 8.0], "r²SCAN+rVV10": [1.27, 1.27, 3.8, 6.0, 7.5], "optB88-vdW": [1.19, 1.19, 4.6, 6.6, 8.0], "RPBE": [-0.01, 0.0, 13.0, 13.1, 13.1], "log10_prefactor": 17.1}], "H2*": [{"step": "H2* → 2 H*", "values": "as above"}, {"step": "H2* → H2(g)", "values": "as above"}], "(Cp)*": [{"step": "(Cp)* → cyclo[CCHCHCHCH]* + H*", "rev-vdW-DF2": [0.32, 1.12, 2.5, 4.3, 5.6], "r²SCAN+rVV10": [0.24, 1.03, 3.4, 5.1, 6.2], "optB88-vdW": [0.4, 1.32, 0.3, 2.5, 4.0], "RPBE": [0.44, 1.47, 3.0], "bonds_at_the_saddle": "C–H 1.81 Å", "log10_prefactor": 14.1}, {"step": "(Cp)* → CHCHCHCHCH*", "rev-vdW-DF2": [0.24, 1.07, 2.2, 4.1, 5.4], "r²SCAN+rVV10": [0.14, 1.08, 2.1, 4.0, 5.4], "optB88-vdW": [0.25, 1.09, 2.0, 3.9, 5.3], "RPBE": [0.38, 1.15, 1.4, 3.4, 4.8], "bonds_at_the_saddle": "C–C 2.30 Å", "log10_prefactor": 13.5}], "CO*": [{"step": "CO* → CO(g)", "values": "as above"}, {"step": "CO* → C* + O*", "rev-vdW-DF2": [1.45, 2.74, -16.5, -11.6, -8.1], "r²SCAN+rVV10": [1.52, 2.84, -17.6, -12.5, -8.9], "optB88-vdW": [1.36, 2.79, -17.1, -12.0, -8.5], "RPBE": [2.04, 3.03, -19.7, -14.2, -10.3], "bonds_at_the_saddle": "C–O 1.86 Å", "log10_prefactor": 12.5}]}, "the_precursor_alone": {"about": "One dose and purge of the precursor on the clean face at 400 °C, in rev-vdW-DF2's simulation.", "gases_given_off_less_taken_up_per_nm2": {"CO(g)": 8.4, "CoCp(CO)2(g)": -4.2, "H2(g)": 3.5, "C2H2(g)": 2.4}, "left_on_each_nm2": {"CHCHC*": 3.2, "C2*": 1.1, "cyclo[CCCHCHCH]*": 0.4, "CHCHCCCH*": 0.35, "CHCHCHC*": 0.14}, "one_of_its_routes": "CoSi(s) + CoCp(CO)2(g) → Co2Si(s) + C2H2(g) + CHCHC* + 2 CO(g) + 1/2 H2(g)", "steps": [{"step": "CoCp(CO)2(g) → CoCp(CO)2*", "values": "as above"}, {"step": "CoCp(CO)2* → CoCp(CO)* + CO*", "values": "as above"}, {"step": "CoCp(CO)* → Co(Cp)* + CO*", "values": "as above"}, {"step": "Co(Cp)* → Co(cyclo[CCHCHCHCH])* + H*", "values": "as above"}, {"step": "Co(cyclo[CCHCHCHCH])* → Co* + cyclo[CCHCHCHCH]*", "values": "as above"}, {"step": "cyclo[CCHCHCHCH]* → cyclo[CCCHCHCH]* + H*", "values": "as above"}, {"step": "cyclo[CCCHCHCH]* → CHCHCCCH*", "rev-vdW-DF2": [0.08, 1.25, 0.6, 2.8, 4.4], "r²SCAN+rVV10": [0.0, 1.3, 0.1, 2.4, 4.0], "optB88-vdW": [0.1, 1.31, 0.0, 2.4, 4.0], "RPBE": [0.04, 1.34, -0.3, 2.1, 3.8], "bonds_at_the_saddle": "C–C 2.25 Å", "log10_prefactor": 13.9}, {"step": "CHCHCCCH* → CHCHC* + CHC*", "rev-vdW-DF2": [0.75, 1.19, 1.1, 3.3, 4.8], "r²SCAN+rVV10": [0.73, 1.21, 0.9, 3.1, 4.7], "optB88-vdW": [0.63, 1.11, 2.0, 4.0, 5.4], "RPBE": [0.61, 1.19, 1.1, 3.3, 4.8], "bonds_at_the_saddle": "C–C 2.17 Å", "log10_prefactor": 13.8}, {"step": "CHC* + H* → C2H2*", "rev-vdW-DF2": [-0.6, 0.18, 10.6, 10.9, 11.1], "r²SCAN+rVV10": [-0.57, 0.17, 10.8, 11.1, 11.3], "optB88-vdW": [-0.53, 0.3, 9.3, 9.9, 10.3], "RPBE": [-0.45, 0.52, 7.1, 8.0, 8.7], "bonds_at_the_saddle": "C–H 1.78 Å", "log10_prefactor": 12.5}, {"step": "C2H2* → C2H2(g)", "rev-vdW-DF2": [2.07, 2.07, -4.1, -0.4, 2.2], "r²SCAN+rVV10": [2.26, 2.26, -6.2, -2.1, 0.7], "optB88-vdW": [1.93, 1.93, -2.7, 0.8, 3.2], "RPBE": [1.34, 1.34, 3.7, 6.0, 7.7], "log10_prefactor": 17.8}, {"step": "CO* → CO(g)", "times": "2", "values": "as above"}, {"step": "2 H* → H2*", "times": "1/2", "values": "as above"}, {"step": "H2* → H2(g)", "times": "1/2", "values": "as above"}, {"step": "Co* → Co(s)", "values": "as above"}, {"step": "2 CoSi(s) → Co2Si(s) + Si*", "values": "as above"}, {"step": "Co(s) + Si* → CoSi(s)", "values": "as above"}]}, "by_thermodynamics": {"about": "Each reactant's most favourable overall reaction by itself or with the film, whatever its rate, among the calculated solids and this network's gases, by rev-vdW-DF2's free energy at 300 °C.", "CoCp(CO)2": {"reaction": "3 CoSi(s) + CoCp(CO)2(g) → 2 Co2Si(s) + SiO2(s) + 23/4 C(s) + 5/4 CH4(g)", "electronic energy, and free energy at 200, 300 and 400 °C with each gas at 1 bar, in eV": {"rev-vdW-DF2": [-7.04, -6.59, -6.5, -6.4], "r²SCAN+rVV10": [-7.79, -7.34, -7.25, -7.15], "optB88-vdW": [-7.5, -7.05, -6.96, -6.86], "RPBE": [-5.27, -4.82, -4.73, -4.63]}, "agreement": "The functionals agree on the sign at 300 °C, where they differ by up to 2.52 eV, or 40% of its mean size."}, "SiHCl3": {"reaction": "1/4 CoSi(s) + SiHCl3(g) → 1/4 CoSi2(s) + 3/4 SiCl4(g) + 1/2 H2(g)", "electronic energy, and free energy at 200, 300 and 400 °C with each gas at 1 bar, in eV": {"rev-vdW-DF2": [-0.05, -0.13, -0.14], "r²SCAN+rVV10": [-0.06, -0.13, -0.14, -0.16], "optB88-vdW": [-0.03, -0.1, -0.11], "RPBE": [0.04, -0.03, -0.04, -0.05]}}, "H2": "none"}, "decomposition_in_the_gas": {"method": "Single points in Gaussian bases in our DFT code, on PBE0-D3(BJ) structures, for the single steps that a search with the learned potential OrbMol-v2 found likeliest. Saddles have transition-state theory's rates, and bonds that break without one a ceiling, from rejoining at every collision. The rates are for 10 Pa of the vapour in 100 Pa of N2, and are forward ones alone, so less is lost where the products rejoin. Surfaces, chains and routes of several steps aren't counted, and can be far faster. Against 5 measured rates of silanes' and aluminium alkyls' eliminations at high pressure, the rates were off by a mean factor of 18.1 in ωB97M-V, 19.8 in PBE0-D3(BJ) and 86.0 in r²SCAN-D4. As free-energy barriers, in ωB97M-V, 8 differences between them of over 0.2 eV (0.68 on average) were 29% off, and 100% had the right sign. So ωB97M-V missed our pass mark (tenfold, with differences under 50% off and 85% right in sign). No transition metal's rate was checked, nor the slowing at low pressure. These rates aren't in the simulation.", "CoCp(CO)2": {"fastest_at_400_°C": "CoCp(CO)2 → CoCp(CO) + CO", "doubts": ["Some of these results are doubtful; see the notes after them."], "log10 of a ceiling on the calculated channels' forward rate per second at 200, 300 and 400 °C": {"ωB97M-V": [4.1, 5.4, 6.0], "PBE0-D3(BJ)": [2.8, 4.5, 5.5], "r²SCAN-D4": [-2.6, 1.0, 3.4], "ωB97M(2)": [-14.5, -8.8, -4.8], "CCSD(T)": [-1.1, 2.2, 4.2]}, "notes_on_the_results": {"doubts": ["The fastest channel, CoCp(CO)2 → CoCp(CO) + CO, needs a change of spin, so its real rate may be lower by many powers of ten.", "ωB97M-V's energy of CoCp(CO)2 → CoCp(CO) + CO is 66 kJ/mol below CCSD(T)'s 187 (both electronic), so the main value is unsure.", "The energy of CoCp(CO)2 → CoCp(CO) + CO by ωB97M(2) lies 108 kJ/mol outside the other functionals' 121 to 201 (all electronic). Either side may be wrong."]}}, "SiHCl3": {"fastest_at_400_°C": "SiHCl3 → SiCl2 + HCl", "log10 of the calculated channels' forward rate per second at 200, 300 and 400 °C": {"ωB97M-V": [-18.0, -12.5, -8.6], "PBE0-D3(BJ)": [-16.2, -11.0, -7.4], "r²SCAN-D4": [-15.6, -10.5, -7.0], "ωB97M(2)": [-18.8, -13.1, -9.2], "CCSD(T)": [-18.4, -12.8, -8.9]}}, "H2": {"fastest_at_400_°C": "H2 → 2 H", "log10 of a ceiling on the calculated channels' forward rate per second at 200, 300 and 400 °C": {"ωB97M-V": [-39.8, -31.6, -25.8], "PBE0-D3(BJ)": [-38.0, -30.1, -24.5], "r²SCAN-D4": [-39.4, -31.3, -25.6], "ωB97M(2)": [-39.8, -31.6, -25.8], "CCSD(T)": [-40.2, -31.9, -26.1]}}}}, "simulated_growth": {"about": "Simulated every 25 °C. Growth is the metal's atoms a nm² in the last cycle, and counts from 0.15. It's unlimited, as in chemical vapour deposition, if it's over 30 or if a dose of the precursor by itself still deposits over a quarter as much after 200 to 1,900 s of it, on the shared steps, which lack any traps or routes that this cycle's add. That deposit may then still be changing, by tenfold or more. What one reactant deposits otherwise is named at about that share, and etching is a net loss of the metal. Such rates assume an endless supply of gas. Self-limited growth needn't be saturated, since the cycle may clear the residues that stop a reactant by itself. A window is where growth is self-limited, the metal's share of the deposit is within 9 at.% of the film's, the precursor doesn't go on depositing with its residues, and no foreign solid is named. One is named only if it's favoured at the end of every dose (in unlimited growth, of the precursor's), among the elements and the incomplete set of compounds, nearly all binary, that were calculated. The face also has to hold over one atom a nm² of each of its foreign elements, even if only in whole ligands, so a solid may be favoured within a window too. Of several, the one that gains most for each of its atoms is named, though another may be more stable. Wherever growth passed those tests as self-limited, up to five cycles were also run with the precursor's dose 100 times as long, and likewise with that of any co-reactant with Al or Zn. The precursor's part of a deposit is its metal, and that co-reactant's is all the rest. Unless that part was then under 4.5 atoms a nm², or under 7.5 times the usual growth, whole runs followed with the dose 10 and 100 times as long, and one that swings gives its mean. A rise from one length to the next is steep if each usual dose's length adds over 0.15 atoms a nm², and over a quarter of the usual growth. Growth doesn't count as self-limited where that part passes 45 atoms a nm² (80 for the precursor on a metal, with a co-reactant of Si or B, or with one of Al or Zn where the precursor alone deposits under 0.15) with or after a steep rise, even if it then levels off. Where the hundredfold dose gave under 45, but over 13.5 and over 22.5 times the usual growth, a dose 1,000 times as long was run too, which counts only if its own rise is steep. All those runs start from the clean face, which a longer dose can poison sooner, so a rise can be missed. The amounts are given up to 400 °C, and not for the further runs. All four functionals put every checked deposition from a halide, a carbonyl or RuO4 too far uphill, by about half of its enthalpy's mean size, so a lack of growth, or etching, may be false even where they agree.", "doubt": "Any metal from the precursor by itself grows at this compound face's rates, though it would soon cover the face, so such growth may be false. The precursor's carbon has no sink in the model's main runs, so any that stays shuts the face, and limits the growth by assumption. A lack of deposition by the precursor alone, or a window's upper end, is therefore no sign that it's stable. In the other limit, if its carbon can also become graphite with no barrier, which may be too easy, the precursor alone first goes on depositing at 425 °C in rev-vdW-DF2. Only bare C atoms and chains become graphite, so any other fragments can jam the face, and delay that by over 100 K. Up to 400 °C the film is etched as CoCl2 in only some functionals (400 °C in RPBE), so that may be their error. In rev-vdW-DF2 at 150 °C a dose converts or removes nearly all of the main solid in the one layer within reach, so with a deeper reach it might go on. Whether rev-vdW-DF2 has a window rests on which adsorbates are assumed to crowd each other.", "rev-vdW-DF2": {"outcomes": {"50 °C": "no growth of CoSi, with solid SiO2 favoured", "75 to 125 °C": "no growth of CoSi", "150 °C": "no growth of CoSi; a dose converts or removes nearly all of the main solid within reach, so the amounts may depend on that assumed depth", "175 to 275 °C": "no growth of CoSi", "300 °C": "self-limited growth, with solid SiC favoured", "325 °C": "self-limited growth, with solid C favoured", "350 to 400 °C": "self-limited growth", "425 °C": "etching", "450 to 550 °C": "etching; a dose converts or removes nearly all of the main solid within reach, so the amounts may depend on that assumed depth", "575 to 650 °C": "etching; a dose converts or removes nearly all of the main solid within reach, so the amounts may depend on that assumed depth; the precursor by itself deposits more if its residues can form Co3C (which is unstable to its elements at 300 °C, and so stands for an impure film)"}, "°C": [100, 150, 200, 250, 300, 350, 400], "Co in a cycle": [0, 0, 0, 0, 0.22, 2.6, 4.2], "Si in a cycle": [0.028, 0, 0, 0, 0.22, 2.6, 4.2], "Co from the precursor alone, with no sink for its carbon": [0, 0, 0, 0, 0.023, 0, 0], "Co from the precursor alone, if its residues can form solids, and its carbon graphite, with no barrier": [0, 0, 0, 0, 0.025, 0, 0.0055], "still_changing_in_the_last_cycle": "100 to 125 °C", "C left in broken ligands by its first dose": [12, 9.6, 15, 18, 18, 17, 16], "at_275_°C_where_the_cycles_give_no_growth": {"left_on_each_nm2": {"Co(cyclo[CCHCHCHCH])*": 3.4, "Si*": 1.7}, "most_limiting_step": "Co(cyclo[CCHCHCHCH])* → Co* + cyclo[CCHCHCHCH]*, in the dose and purge of SiHCl3. Its barrier on the bare face is 2.02 eV. Made ten times faster both ways, it raises the growth a few cycles later from 0.033 to 0.24, the most of 26 tried that pile up no residue. Over the last 20 of 200 more cycles the mean growth is 0.24 with that haste, and 0.033 without. It makes a bare adatom, which real growth may not need."}}, "r²SCAN+rVV10": {"°C": [100, 150, 200, 250, 300, 350, 400], "Co in a cycle": [0, 0, 0, 0, 0], "Si in a cycle": [0.018, 0, 0, 0, 0], "Co from the precursor alone, with no sink for its carbon": [0, 0, 0, 0, 0, 0, 0.021], "Co from the precursor alone, if its residues can form solids, and its carbon graphite, with no barrier": [0, 0, 0, 0, 0, 0, 0.022], "C left in broken ligands by its first dose": [9.1, 12, 12, 14, 17, 17, 17], "at_350_°C_where_the_cycles_give_no_growth": {"left_on_each_nm2": {"Co(cyclo[CCHCHCHCH])*": 3.4, "Si*": 2.1}, "most_limiting_step": "Co(cyclo[CCHCHCHCH])* → Co* + cyclo[CCHCHCHCH]*, in the dose and purge of SiHCl3. Its barrier on the bare face is 2.31 eV. Made ten times faster both ways, it raises the growth a few cycles later from 0.043 to 0.34, the most of 27 tried that pile up no residue. Over the last 20 of 200 more cycles the mean growth is 0.35 with that haste, and 0.043 without. It makes a bare adatom, which real growth may not need."}}, "optB88-vdW": {"outcomes": {"50 to 75 °C": "no growth of CoSi", "100 to 125 °C": "no growth of CoSi, with solid C favoured", "150 °C": "no growth of CoSi", "175 to 225 °C": "no growth of CoSi, with solid C favoured", "250 °C": "no growth of CoSi", "275 °C": "self-limited growth, off the film's composition, with solid C favoured", "300 °C": "self-limited growth, off the film's composition", "325 °C": "self-limited growth, off the film's composition, with solid C favoured", "350 to 400 °C": "self-limited growth, off the film's composition", "425 °C": "etching", "450 °C": "etching; a dose converts or removes nearly all of the main solid within reach, so the amounts may depend on that assumed depth", "475 to 650 °C": "etching; a dose converts or removes nearly all of the main solid within reach, so the amounts may depend on that assumed depth; the precursor by itself deposits more if its residues can form Co3C (which is unstable to its elements at 300 °C, and so stands for an impure film)"}, "°C": [100, 150, 200, 250, 300, 350, 400], "Co in a cycle": [0, 0, 0, 0.022, 0.92, 3.4, 1.0], "Si in a cycle": [0, 0, 0, 0.022, 0.25, 0, 0], "Co from the precursor alone, with no sink for its carbon": [0, 0, 0, 0, 0.0051, 0, 0], "Co from the precursor alone, if its residues can form solids, and its carbon graphite, with no barrier": [0, 0, 0, 0, 0.0084, 0, 5.1], "C left in broken ligands by its first dose": [11, 7.9, 14, 17, 17, 16, 16], "at_250_°C_where_the_cycles_give_no_growth": {"left_on_each_nm2": {"Co(cyclo[CCHCHCHCH])*": 3.1, "Si*": 1.4, "Cl*": 0.4, "Co(Cp)*": 0.27}, "most_limiting_step": "Co(cyclo[CCHCHCHCH])* → Co* + cyclo[CCHCHCHCH]*, in the dose and purge of SiHCl3. Its barrier on the bare face is 1.92 eV. Made ten times faster both ways, it raises the growth a few cycles later from 0.022 to 0.2, the most of 26 tried that pile up no residue. Over the last 20 of 200 more cycles the mean growth is 0.2 with that haste, and 0.022 without. It makes a bare adatom, which real growth may not need."}}, "RPBE": {"outcomes": {"50 to 125 °C": "no growth of CoSi", "150 °C": "self-limited growth, with solid C favoured", "175 °C": "self-limited growth", "200 °C": "no growth of CoSi", "225 to 275 °C": "self-limited growth", "300 to 375 °C": "self-limited growth, with solid C favoured", "400 to 450 °C": "etching", "475 to 650 °C": "etching; a dose converts or removes nearly all of the main solid within reach, so the amounts may depend on that assumed depth"}, "°C": [100, 150, 200, 250, 300, 350, 400], "Co in a cycle": [0.0093, 0.3, 0.74, 1.1], "Si in a cycle": [0.0093, 0.3, 0.11, 0.68, 0.93, 0.54], "Co from the precursor alone, with no sink for its carbon": [0.0062, 0, 0, 0.0054, 0.0059, 0.0053, 0.01], "Co from the precursor alone, if its residues can form solids, and its carbon graphite, with no barrier": [0.0062, 0, 0.0094, 0.024, 0, 2.9, 16], "still_changing_in_the_last_cycle": "175 to 200 °C", "earlier_cycles_that_did_grow_where_the_last_doesn't,_if_ten_or_more": {"200 °C": 77}, "C left in broken ligands by its first dose": [7.3, 6.8, 11, 12, 13, 13, 10], "at_125_°C_where_the_cycles_give_no_growth": {"left_on_each_nm2": {"CO*": 4.0, "Cl*": 2.6, "cyclo[CCHCHCHCH]*": 0.41, "cyclo[CCCHCHCH]*": 0.074}}}, "rev-vdW-DF2, if every adsorbate crowds every other": {"50 °C": "no growth of CoSi, with solid SiO2 favoured", "75 °C": "no growth of CoSi", "100 to 300 °C": "no growth of CoSi, with solid C favoured", "325 to 350 °C": "self-limited growth, off the film's composition, with solid C favoured", "375 to 450 °C": "self-limited growth, off the film's composition", "475 to 500 °C": "self-limited growth, off the film's composition; the precursor by itself deposits more if its residues can form Co3C (which is unstable to its elements at 300 °C, and so stands for an impure film)", "525 to 600 °C": "growth, off the film's composition; the deposit rises steeply with a longer dose of CoCp(CO)2, to several layers; the precursor by itself deposits more if its residues can form Co3C (which is unstable to its elements at 300 °C, and so stands for an impure film)", "625 to 650 °C": "unlimited growth, off the film's composition, with solid C favoured; the precursor by itself deposits more if its residues can form Co3C (which is unstable to its elements at 300 °C, and so stands for an impure film)"}, "rev-vdW-DF2, if a metal atom can join or leave the film with one halogen, as at a kink": {"50 °C": "no growth of CoSi, with solid SiO2 favoured", "75 to 275 °C": "no growth of CoSi", "300 °C": "self-limited growth, with solid SiC favoured", "325 °C": "self-limited growth, with solid C favoured", "350 to 375 °C": "self-limited growth", "400 °C": "self-limited growth, off the film's composition", "425 °C": "etching", "450 to 550 °C": "etching; a dose converts or removes nearly all of the main solid within reach, so the amounts may depend on that assumed depth", "575 to 650 °C": "etching; a dose converts or removes nearly all of the main solid within reach, so the amounts may depend on that assumed depth; the precursor by itself deposits more if its residues can form Co3C (which is unstable to its elements at 300 °C, and so stands for an impure film)"}}, "one_simulated_cycle": {"about": "Cycle 4 of rev-vdW-DF2's simulation at 375 °C, on each nm². Only the largest amounts are given.", "doses": [{"dose": "CoCp(CO)2", "gases_given_off_less_taken_up": {"CO(g)": 7.8, "CoCp(CO)2(g)": -3.9, "H2(g)": 3.1, "C2H2(g)": 1.6}, "left_after_its_purge": {"CHCHC*": 2.2, "C2*": 0.71, "Co(cyclo[CCHCHCHCH])*": 0.64, "cyclo[CCCHCHCH]*": 0.57, "CHCHCCCH*": 0.48}, "change_in_solids": {"Co2Si(s)": 3.0, "CoSi(s)": -2.8}}, {"dose": "SiHCl3", "gases_given_off_less_taken_up": {"SiHCl3(g)": -3200, "SiCl2(g)": 2300, "HCl(g)": 1500, "SiCl4(g)": 840, "H2(g)": 840, "C2H2(g)": 0.93, "CpH(g)": 0.13}, "left_after_its_purge": {"Cl*": 4.5, "CHCHC*": 1.3, "CHCHCHC*": 0.93, "cyclo[CCCHCHCH]*": 0.41, "CHCHCCCH*": 0.34}, "change_in_solids": {"CoSi(s)": 6.7, "Co2Si(s)": -3.0}}, {"dose": "H2", "gases_given_off_less_taken_up": {"H2(g)": -9.8, "HCl(g)": 4.6, "CpH(g)": 2.1, "CH4(g)": 1.9, "C2H4(g)": 0.65, "cyclo[CH2CH2CH2CHCH](g)": 0.008, "C2H2(g)": 0.0061}, "left_after_its_purge": {"Si*": 0.2, "C2*": 0.054}, "change_in_solids": {"CoSi(s)": 0.034}}]}, "simulated_window_up_to_400_°C": {"rev-vdW-DF2": "350 to 400 °C", "optB88-vdW": "none", "RPBE": "175 and 225 to 275 °C", "rev-vdW-DF2, if every adsorbate crowds every other": "none", "rev-vdW-DF2, if a metal atom can join or leave the film with one halogen, as at a kink": "350 to 375 °C", "what the precursor's own deposition leaves of each window if its carbon can also become graphite with no barrier": {"rev-vdW-DF2": "350 to 400 °C", "RPBE": "175 and 225 to 275 °C"}, "caveat": "Within rev-vdW-DF2's window, a long dose of the precursor by itself favours solid C. It might go on decomposing on that solid, which the model can't show, so a real window may end far lower.", "solids_within_a_cycle": "At 375 °C rev-vdW-DF2 favours solid C after CoCp(CO)2, by 1.26 eV an atom; and C after SiHCl3, by 0.86 eV an atom. The model keeps such atoms on top, for another dose to remove, so a real film may be less pure, or that solid.", "self-limited growth, without the window's other conditions": {"rev-vdW-DF2": "300 to 400 °C", "optB88-vdW": "275 to 400 °C", "RPBE": "150 to 175 and 225 to 375 °C"}}}